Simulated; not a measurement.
{"formula": "Mn3IrN", "space_group": "Pm-3m", "property": "magnetic ground state among collinear orders", "method": {"name": "r²SCAN", "program": "dft", "known_error": "On metals of V to Ni other than oxides and halides in our tests, it told rightly whether a magnet has a net moment or is an antiferromagnet in 82 of 96, made strong magnets' net moments 14% too large on average, and gave moments to 13 of 22 that have no magnetic order."}, "notes": ["The moments are spins alone, and a site's is that within a sphere whose radius is about 0.4 of its atom's shortest bond.", "The values with spin–orbit coupling rest on a further run, with no atom moved and the spins started along c. All the others leave it out.", "r²SCAN can give a metal moments that are too large, or that the real one lacks, and can choose the wrong order.", "r²SCAN's large moments on Mn made several metals' volumes over 5% too large in our tests."], "caution": "Some of these results are doubtful; see the notes after them.", "values": {"magnetic_order": "antiferromagnetic", "kind_of_order_is_decided_in_this_method": true, "net_moment_μB_per_formula_unit": 0.0, "site_moments_μB": {"Mn": [3.18, -3.18, 2.91, -2.91], "Ir": [0.1, -0.1], "N": [0.09, -0.09]}, "with_spin_orbit": {"sizes_of_spin_moments_μB": {"Mn": {"from": 2.9, "to": 3.17}}}, "without_it_on_the_same_k_points": {"sizes_of_spin_moments_μB": {"Mn": {"from": 2.91, "to": 3.18}}}, "list_of_orders": [{"order": "the ground state's order (spins opposed in 1/3 of the Mn–Mn pairs at 2.78 Å and 1/3 of the bridged Mn–Mn pairs at 3.93 Å)", "energy_meV_per_magnetic_atom": -217}, {"order": "spins opposed in 2/3 of the Mn–Mn pairs at 2.78 Å and 1/3 of the bridged Mn–Mn pairs at 3.93 Å", "energy_meV_per_magnetic_atom": -214}, {"order": "spins opposed in 2/3 of the Mn–Mn pairs at 2.78 Å and none of the bridged Mn–Mn pairs at 3.93 Å", "energy_meV_per_magnetic_atom": -160}, {"order": "spins opposed in half of the Mn–Mn pairs at 2.78 Å and all of the bridged Mn–Mn pairs at 3.93 Å", "energy_meV_per_magnetic_atom": -31}, {"order": "parallel spins", "energy_meV_per_magnetic_atom": 0}]}, "structure": {"cell": {"a": 3.93}, "sites": [["Mn", "3c", 0, 0.5, 0.5], ["Ir", "1a", 0, 0, 0], ["N", "1b", 0.5, 0.5, 0.5]], "relaxed_in": "r²SCAN", "starting_structure": "a measured one from the Crystallography Open Database"}, "ground_state": {"method": "r²SCAN", "program": "dft", "energy_above_hull_meV_per_atom": 2}, "notes_on_the_results": {"notes": ["By their coarse meshes of k-points, the list's energies can be several meV off.", "Spins are opposed in 1/3 of the Mn–Mn pairs at 2.78 Å and in 1/3 at 3.93 Å. The spins form (100) layers 2.0 Å apart, two up and two down. The pairs that N bridges at over 140° are Mn–N–Mn at 3.93 Å (180°), 1/3 opposed.", "This is the lowest state found from five collinear starts. The list's distances and energies, per Mn, are from rougher runs with fewer k-points, on the structure relaxed from parallel spins. With the two compared states relaxed and with the full k-points, this state lies 235 meV per Mn below parallel spins.", "In its magnetic order, a distortion strains the crystal by up to 1.2% and shifts atoms by up to 0.05 Å, which is averaged out in the structure that is given. Before that averaging, 2/3 of Mn has 2 N at 1.98 Å and 1/3 has 2 N at 1.94 Å."]}}